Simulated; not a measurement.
{"formula": "TmTe", "space_group": "Fm-3m", "property": "a calculation that gave no result", "of": "the optical frequencies, with the atoms that move in each", "method": {"name": "lattice dynamics at Γ, starting from the crystal as relaxed in HSEsol", "program": "our DFT code", "in_general": "The harmonic frequencies at the zone centre of the primitive cell are calculated in the ground state's own method and magnetic order, for a metal or an insulator. They leave out the longitudinal shift, anharmonicity and the rest of the zone, so they can't show that a crystal is stable. Against 15 or more crystals' measurements, r²SCAN's and HSE06's highest frequency was typically 2 or 3% off, more if soft. Our DFT code gives the force constants, or VASP the forces on displaced atoms, from which our own scripts take them. The scripts impose the crystal's symmetry and the acoustic sum rule, and find the modes.", "caveats": ["Our PAW files hold the 4f electrons of Tm in the core, as those of a trivalent ion, so its 4f moments and levels are left out unless a method treats that shell by name. The crystal may really hold Tm²⁺, and values for the trivalent ion would then be far off through no fault of the functionals."]}, "notes": ["Its times may leave out other runs that it had begun."], "structure": {"cell": {"a": 5.981}, "sites": [["Tm", "4a", 0, 0, 0], ["Te", "4b", 0.5, 0.5, 0.5]], "relaxed_in": "HSEsol", "starting_structure": "a measured one from the Crystallography Open Database"}, "notes_on_the_results": {"notes": ["It was stopped before it finished."]}, "run_times": {"this_calculation": ["Our DFT code, HSEsol finite-difference Γ-point phonons with their ground state, unfinished (2 atoms, 16×16×16 k-mesh): 5.0 h on 16 vCPUs (AMD EPYC)."]}}